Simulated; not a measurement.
{"what": "Decomposition of SiF(CH3)3 in the gas", "formula": "SiC3H9F", "about": "The first step by which one uncharged molecule falls into two, in the gas, which competes with atomic layer deposition. Routes of several steps, chains of radicals, reactions between molecules and those on surfaces weren't searched, and any of them can be far faster. The molecule is a precursor, a co-reactant or a possible by-product of a cycle that deposits a conductor, and may never have been made. Formulas show which atoms are joined, and no multiple bonds.", "method": {"program": "The DFT code, in Gaussian basis sets, with all electrons and scalar relativity (X2C), but for the values that are marked as in plane waves.", "search": "The learned potential OrbMol-v2 searched each species' shapes, conformers and spins. It also ranked the breaking of every bond outside a ring, and the usual eliminations, in which an atom or group moves through a ring of up to six to another that then leaves. It sought the saddles of up to six with low products. DFT followed the loss of each ligand from a metal, and what the potential found likeliest of the rest. Retro-ene steps, those that break two bonds of a ring, and most within one alkyl group weren't searched.", "structures": "The lowest few forms of each low spin, and the saddles, were relaxed in PBE0-D3(BJ), which also gave the harmonic vibrations. That used x2c-TZVPPall on C and H, and the energies' basis on other atoms.", "energies": "Single points on those structures, each with a search for lower electronic states, in x2c-TZVPPall (quadruple zeta from K on) with added diffuse functions, and with no counterpoise correction. Open shells are unrestricted, and so is a singlet where that lowers it. Each species has the spin that is lowest in ωB97M-V, which is the main method, and a saddle has the molecule's. ωB97M(2) is a double hybrid, which can fail badly for a partly filled d shell.", "CCSD(T)": "On restricted Hartree–Fock orbitals, in x2c-TZVPPall, plus MP2's change on going to x2c-QZVPPall with added diffuse functions. Hf to Hg instead have cc-pwCVTZ-PP and cc-pwCVQZ-PP, with core potentials. The valence is correlated, with any shells just under it. It isn't extrapolated to a complete basis.", "plane_waves": "Four functionals that are used on metals' surfaces are shown for comparison, and enter no rate. They are PAW single points on the same structures and spins, with 10 Å or more between periodic images, and cutoffs centred on 510 or 570 eV. RPBE has no dispersion, and optB88-vdW is close kin to rev-vdW-DF2, so their agreement shows little.", "thermal_terms": "An ideal gas of rigid rotors with unscaled harmonic vibrations, in one conformer. The entropy of modes under about 100 cm⁻¹ is damped by Grimme's formula. All the methods share these terms, and the spin–orbit shift.", "charges_and_bond_orders": "Intrinsic charges come from the DFT code's own form of intrinsic atomic orbitals, and bond orders are Wiberg–Mayer indices in similar orbitals.", "rates": "A channel with a saddle has transition-state theory's rate, with no tunnelling. One without is a rough ceiling, as no path was calculated: the equilibrium constant, times the rate at which its products would rejoin at every collision of hard spheres 5 Å across. That ceiling and kT/h cap every channel. A barrier to rejoining, a change of spin or the need to line up can make the real rate lower by powers of ten. Each is then slowed to 100 Pa of N2 by Lindemann and Hinshelwood's formula, with strong collisions and harmonic states. They're forward rates alone, and an error of 10 kJ/mol changes one 8-fold at 300 °C. The shared entropies' error can be tenfold too, and isn't in the spread."}, "check_against_measurements": "A check on 9 measured activation energies (of β-hydride elimination from alkyls of B, Al and Ga, and of the decay of SiH4, Si2H6 and GeH4) missed its marks, as only 5 gave a saddle in PBE0. With ωB97M-V added for such saddles, 9 of the same cases give one, and ωB97M-V is off by a mean of 10 kJ/mol (6.3%), and most on Si2H6, whose saddle lies under its products. Its changes between like molecules are 83% off, and too few are clear for a verdict. On 36 measured main-group bond enthalpies (nearly all to H, halogens or alkyls, and none of them to Ga or In), ωB97M-V is off by a mean of 10 kJ/mol (3.1%), and passes the marks that were set beforehand. Those had too few cases like this molecule's fastest channel to check it. Against 5 measured rates of silanes' and aluminium alkyls' eliminations at high pressure, the rates were off by a mean factor of 18.1 in ωB97M-V, 19.8 in PBE0-D3(BJ) and 86.0 in r²SCAN-D4. As free-energy barriers, in ωB97M-V, 8 differences between them of over 0.2 eV (0.68 on average) were 29% off, and 100% had the right sign. So ωB97M-V missed our pass mark (tenfold, with differences under 50% off and 85% right in sign). No transition metal's rate was checked, nor the slowing at low pressure.", "searched": {"starts_of_the_molecule": 16, "channels_ranked_by_the_learned_potential": 7, "saddles_sought": 3, "saddles_that_it_found": 2}, "doubts": ["Some of these results are doubtful; see the notes after them."], "channels": [{"reaction": "SiF(CH3)3 → Si(CH2)(CH3)2 + HF", "how": "H moves from C to F through a ring of 4 atoms, and the bond between that F and Si breaks", "products_less_the_molecule": {"enthalpy_at_298_K_kJ_per_mol": {"ωB97M-V": 366.4, "PBE0-D3(BJ)": 360.9, "r²SCAN-D4": 368.6, "ωB97M(2)": 365.0, "CCSD(T)": 360.8}, "agreement": "They agree on its sign, and span 8 kJ/mol, or 2% of ωB97M-V's.", "the_same_in_plane_waves": {"rev-vdW-DF2": 347.1, "r²SCAN+rVV10": 374.1, "optB88-vdW": 353.0, "RPBE": 325.6}, "PBE0-D3(BJ)_entropy_at_298_K_and_1_bar_J_per_mol_K": 147}, "saddle": {"notes": "It's the lowest of 16 tries with the learned potential, refined in PBE0-D3(BJ). Only the potential's own saddle, which lies close by, was followed downhill to both sides. In ωB97M-V's enthalpy it lies below the separate products.", "over_the_molecule": {"enthalpy_at_298_K_kJ_per_mol": {"ωB97M-V": 336.2, "PBE0-D3(BJ)": 329.1, "r²SCAN-D4": 331.2, "ωB97M(2)": 341.3, "CCSD(T)": 347.0}, "agreement": "They agree on its sign, and span 18 kJ/mol, or 5% of ωB97M-V's.", "the_same_in_plane_waves": {"rev-vdW-DF2": 311.6, "r²SCAN+rVV10": 334.9, "optB88-vdW": 318.9, "RPBE": 307.5}, "PBE0-D3(BJ)_entropy_at_298_K_and_1_bar_J_per_mol_K": 11}, "in_PBE0-D3(BJ)": {"imaginary_wavenumber_cm⁻¹": 365, "breaking": [{"bond": "C–H", "length_Å": 1.695, "PBE0_order": 0.25}, {"bond": "Si–F", "length_Å": 2.303, "PBE0_order": 0.14}], "forming": [{"bond": "F–H", "length_Å": 1.037, "PBE0_order": 0.49}], "atoms_Å": "C 0.000 0.000 0.000; H -0.630 0.659 0.588; H -0.895 -1.389 -0.378; H 0.367 0.426 -0.927; Si 0.777 -1.366 0.721; C 2.106 -2.323 -0.142; H 3.069 -2.158 0.347; H 2.190 -2.010 -1.183; H 1.890 -3.392 -0.111; C 0.403 -1.927 2.444; H 0.199 -2.999 2.462; H 1.257 -1.734 3.098; H -0.462 -1.397 2.840; F -1.004 -2.417 -0.292"}}, "forward_rate_at_300_°C": {"log10_per_s_in_100_Pa_of_N2": {"ωB97M-V": -17.1, "PBE0-D3(BJ)": -16.5, "r²SCAN-D4": -16.7, "ωB97M(2)": -17.6, "CCSD(T)": -18.1}, "in_ωB97M-V": {"at_high_pressure": {"log10_per_s": -17.1, "Arrhenius_energy_kJ_per_mol": 339, "log10_of_the_prefactor_per_s": 13.8}, "log10_of_the_share_of_10_Pa_of_this_reactant_that_this_step_alone_would_split_at_equilibrium": -10.8}}}, {"reaction": "SiF(CH3)3 → SiF(CH3)2 + CH3", "how": "a covalent bond breaks", "products_less_the_molecule": {"enthalpy_at_298_K_kJ_per_mol": {"ωB97M-V": 406.4, "PBE0-D3(BJ)": 384.0, "r²SCAN-D4": 368.7, "ωB97M(2)": 404.2, "CCSD(T)": 396.6}, "agreement": "They agree on its sign, and span 38 kJ/mol, or 9% of ωB97M-V's.", "the_same_in_plane_waves": {"rev-vdW-DF2": 378.1, "r²SCAN+rVV10": 369.8, "optB88-vdW": 374.5, "RPBE": 348.1}, "PBE0-D3(BJ)_entropy_at_298_K_and_1_bar_J_per_mol_K": 172}, "ceiling_on_the_forward_rate_at_300_°C": {"log10_per_s_in_100_Pa_of_N2": {"ωB97M-V": -18.0, "PBE0-D3(BJ)": -16.0, "r²SCAN-D4": -14.6, "ωB97M(2)": -17.8, "CCSD(T)": -17.1}, "in_ωB97M-V": {"at_high_pressure": {"log10_per_s": -18.0, "Arrhenius_energy_kJ_per_mol": 404, "log10_of_the_prefactor_per_s": 18.8}, "log10_of_the_share_of_10_Pa_of_this_reactant_that_this_step_alone_would_split_at_equilibrium": -12.0}}}, {"reaction": "SiF(CH3)3 → SiF(CH2)(CH3) + CH4", "how": "H moves from C to C through a ring of 4 atoms, and the bond between that C and Si breaks", "products_less_the_molecule": {"enthalpy_at_298_K_kJ_per_mol": {"ωB97M-V": 238.6, "PBE0-D3(BJ)": 243.0, "r²SCAN-D4": 237.0, "ωB97M(2)": 238.2, "CCSD(T)": 235.4}, "agreement": "They agree on its sign, and span 8 kJ/mol, or 3% of ωB97M-V's.", "the_same_in_plane_waves": {"rev-vdW-DF2": 220.1, "r²SCAN+rVV10": 239.0, "optB88-vdW": 221.1, "RPBE": 201.5}, "PBE0-D3(BJ)_entropy_at_298_K_and_1_bar_J_per_mol_K": 147}, "saddle": {"notes": "It's the lowest of 16 tries with the learned potential, refined in PBE0-D3(BJ). Only the potential's own saddle, which lies close by, was followed downhill to both sides.", "over_the_molecule": {"enthalpy_at_298_K_kJ_per_mol": {"ωB97M-V": 367.2, "PBE0-D3(BJ)": 356.1, "r²SCAN-D4": 350.6, "ωB97M(2)": 373.2, "CCSD(T)": 373.3}, "agreement": "They agree on its sign, and span 23 kJ/mol, or 6% of ωB97M-V's.", "the_same_in_plane_waves": {"rev-vdW-DF2": 337.1, "r²SCAN+rVV10": 349.9, "optB88-vdW": 344.3, "RPBE": 338.9}, "PBE0-D3(BJ)_entropy_at_298_K_and_1_bar_J_per_mol_K": 11}, "in_PBE0-D3(BJ)": {"imaginary_wavenumber_cm⁻¹": 1109, "breaking": [{"bond": "C–H", "length_Å": 1.736, "PBE0_order": 0.22}, {"bond": "Si–C", "length_Å": 2.164, "PBE0_order": 0.32}], "forming": [{"bond": "C–H", "length_Å": 1.306, "PBE0_order": 0.46}], "atoms_Å": "C 0.000 0.000 0.000; H 0.624 0.627 0.637; H -1.038 0.075 0.324; H 0.064 0.391 -1.018; Si 0.590 -1.752 0.013; C 2.271 -2.067 -0.267; H 2.849 -1.448 -0.946; H 2.666 -3.070 -0.134; H 1.602 -1.966 1.332; C 0.600 -2.268 2.115; H 0.442 -3.343 2.147; H 1.230 -1.965 2.956; H -0.345 -1.738 2.241; F -0.670 -2.694 -0.305"}}, "forward_rate_at_300_°C": {"log10_per_s_in_100_Pa_of_N2": {"ωB97M-V": -19.9, "PBE0-D3(BJ)": -18.9, "r²SCAN-D4": -18.4, "ωB97M(2)": -20.4, "CCSD(T)": -20.4}, "in_ωB97M-V": {"at_high_pressure": {"log10_per_s": -19.9, "Arrhenius_energy_kJ_per_mol": 371, "log10_of_the_prefactor_per_s": 14.0}, "log10_of_the_share_of_10_Pa_of_this_reactant_that_this_step_alone_would_split_at_equilibrium": -5.0}}}, {"reaction": "SiF(CH3)3 → SiF(CH2)(CH3)2 + H", "how": "a covalent bond breaks", "products_less_the_molecule": {"enthalpy_at_298_K_kJ_per_mol": {"ωB97M-V": 426.9, "PBE0-D3(BJ)": 413.5, "r²SCAN-D4": 407.2, "ωB97M(2)": 429.0, "CCSD(T)": 424.4}, "agreement": "They agree on its sign, and span 22 kJ/mol, or 5% of ωB97M-V's.", "the_same_in_plane_waves": {"rev-vdW-DF2": 424.6, "r²SCAN+rVV10": 406.8, "optB88-vdW": 419.3, "RPBE": 401.2}, "PBE0-D3(BJ)_entropy_at_298_K_and_1_bar_J_per_mol_K": 135}, "ceiling_on_the_forward_rate_at_300_°C": {"log10_per_s_in_100_Pa_of_N2": {"ωB97M-V": -21.2, "PBE0-D3(BJ)": -20.0, "r²SCAN-D4": -19.4, "ωB97M(2)": -21.4, "CCSD(T)": -21.0}, "in_ωB97M-V": {"at_high_pressure": {"log10_per_s": -21.2, "Arrhenius_energy_kJ_per_mol": 428, "log10_of_the_prefactor_per_s": 17.7}, "log10_of_the_share_of_10_Pa_of_this_reactant_that_this_step_alone_would_split_at_equilibrium": -13.9}}}, {"reaction": "SiF(CH3)3 → C2H6 + SiFCH3", "how": "an elimination", "products_less_the_molecule": {"enthalpy_at_298_K_kJ_per_mol": {"ωB97M-V": 247.6, "PBE0-D3(BJ)": 260.3, "r²SCAN-D4": 271.8, "ωB97M(2)": 249.7, "CCSD(T)": 250.6}, "agreement": "They agree on its sign, and span 24 kJ/mol, or 10% of ωB97M-V's.", "the_same_in_plane_waves": {"rev-vdW-DF2": 233.2, "r²SCAN+rVV10": 273.1, "optB88-vdW": 234.9, "RPBE": 216.2}, "PBE0-D3(BJ)_entropy_at_298_K_and_1_bar_J_per_mol_K": 160}, "saddle": "In 48 tries the learned potential found no saddle that joins these, which doesn't show that there is none. It has no rate."}], "these_channels_together": {"conditions": "10 Pa of the vapour in 100 Pa of N2. In ωB97M-V at 300 °C the fastest is SiF(CH3)3 → Si(CH2)(CH3)2 + HF, which has the rate of its saddle. It's for single molecules, with no oligomer counted.", "fastest_of_them_at_300_°C": {"ωB97M-V": "SiF(CH3)3 → Si(CH2)(CH3)2 + HF", "PBE0-D3(BJ)": "SiF(CH3)3 → SiF(CH3)2 + CH3", "r²SCAN-D4": "SiF(CH3)3 → SiF(CH3)2 + CH3", "ωB97M(2)": "SiF(CH3)3 → Si(CH2)(CH3)2 + HF", "CCSD(T)": "SiF(CH3)3 → SiF(CH3)2 + CH3"}, "log10_of_the_forward_rate_per_s": {"100 °C": {"ωB97M-V": -33.7, "PBE0-D3(BJ)": -32.8, "r²SCAN-D4": -32.5, "ωB97M(2)": -34.4, "CCSD(T)": -35.1}, "200 °C": {"ωB97M-V": -23.6, "PBE0-D3(BJ)": -22.7, "r²SCAN-D4": -21.6, "ωB97M(2)": -24.2, "CCSD(T)": -24.5}, "300 °C": {"ωB97M-V": -17.1, "PBE0-D3(BJ)": -15.9, "r²SCAN-D4": -14.6, "ωB97M(2)": -17.4, "CCSD(T)": -17.1}, "400 °C": {"ωB97M-V": -12.2, "PBE0-D3(BJ)": -10.8, "r²SCAN-D4": -9.6, "ωB97M(2)": -12.3, "CCSD(T)": -11.8}}, "spread_across_methods_in_powers_of_ten": {"100 °C": 2.6, "200 °C": 2.8, "300 °C": 2.8, "400 °C": 2.6}, "°C_at_which_the_forward_rate_reaches_0.01_per_s": {"ωB97M-V": 745, "PBE0-D3(BJ)": 685, "r²SCAN-D4": 650, "ωB97M(2)": 740, "CCSD(T)": 720}, "°C_at_which_SiF(CH3)3 → Si(CH2)(CH3)2 + HF_alone_would_split_1%_of_10_Pa_of_its_reactant_at_equilibrium": {"ωB97M-V": "over 800", "PBE0-D3(BJ)": "over 800", "r²SCAN-D4": "over 800", "ωB97M(2)": "over 800", "CCSD(T)": "over 800"}}, "species": [{"species": "SiF(CH3)3", "spin_in_ωB97M-V": "singlet", "in_PBE0-D3(BJ)": {"bond_lengths_Å": {"C–H": [1.09], "Si–C": [1.86], "Si–F": [1.61]}, "dipole_moment_D": 1.84, "highest_filled_level_eV": -8.59, "orbital_gap_eV": 8.31, "zero_point_energy_kJ_per_mol": 297.4, "entropy_at_298_K_J_per_mol_K": 352, "atoms_Å": "C 0.000 0.000 0.000; H 0.669 0.729 0.464; H -1.020 0.237 0.309; H 0.064 0.128 -1.083; Si 0.463 -1.732 0.496; C 2.168 -2.183 -0.095; H 2.921 -1.539 0.365; H 2.248 -2.073 -1.179; H 2.409 -3.217 0.159; C 0.280 -1.993 2.329; H 0.507 -3.026 2.602; H 0.960 -1.342 2.883; H -0.738 -1.772 2.656; F -0.575 -2.731 -0.234"}}, {"species": "CH3", "spin_in_ωB97M-V": "doublet", "in_PBE0-D3(BJ)": {"bond_lengths_Å": {"C–H": [1.08]}, "atoms_Å": "C 0.000 0.000 0.000; H 0.208 0.568 0.894; H -0.318 -1.029 0.076; H 0.110 0.460 -0.970"}}, {"species": "SiF(CH3)2", "spin_in_ωB97M-V": "doublet", "in_PBE0-D3(BJ)": {"bond_lengths_Å": {"C–H": [1.09], "Si–C": [1.87], "Si–F": [1.61]}, "atoms_Å": "C 0.000 0.000 0.000; H -0.237 -0.386 -0.992; H 1.075 0.182 0.050; H -0.519 0.954 0.132; Si -0.521 -1.195 1.336; C -0.174 -0.541 3.050; H -0.694 0.411 3.197; H 0.896 -0.375 3.185; H -0.512 -1.240 3.817; F -2.118 -1.396 1.210"}}, {"species": "SiF(CH2)(CH3)2", "spin_in_ωB97M-V": "doublet", "in_PBE0-D3(BJ)": {"bond_lengths_Å": {"C–H": [1.08, 1.09], "Si–C": [1.84, 1.86], "Si–F": [1.61]}, "atoms_Å": "C 0.000 0.000 0.000; H 0.538 -0.942 -0.041; H -1.040 -0.062 -0.304; Si 0.772 1.565 0.577; C 0.806 1.683 2.434; H -0.200 1.604 2.849; H 1.411 0.881 2.862; H 1.234 2.637 2.751; C 2.471 1.787 -0.146; H 2.917 2.725 0.190; H 3.130 0.971 0.163; H 2.435 1.795 -1.237; F -0.157 2.770 0.045"}}, {"species": "H", "spin_in_ωB97M-V": "doublet"}, {"species": "Si(CH2)(CH3)2", "spin_in_ωB97M-V": "singlet", "in_PBE0-D3(BJ)": {"bond_lengths_Å": {"C–H": [1.08, 1.09], "Si–C": [1.7, 1.86]}, "atoms_Å": "C 0.000 0.000 0.000; H 0.806 0.172 -0.703; H -0.935 -0.333 -0.435; Si 0.188 0.237 1.671; C -1.183 -0.053 2.896; H -0.898 -0.814 3.627; H -1.413 0.861 3.448; H -2.087 -0.386 2.385; C 1.784 0.809 2.439; H 2.545 0.961 1.673; H 1.643 1.749 2.978; H 2.157 0.075 3.157"}}, {"species": "HF", "spin_in_ωB97M-V": "singlet", "in_PBE0-D3(BJ)": {"bond_lengths_Å": {"F–H": [0.92]}, "atoms_Å": "F 0.000 0.000 0.000; H -0.915 -0.015 -0.076"}}, {"species": "SiF(CH2)(CH3)", "spin_in_ωB97M-V": "singlet", "in_PBE0-D3(BJ)": {"bond_lengths_Å": {"C–H": [1.08, 1.09], "Si–C": [1.68, 1.84], "Si–F": [1.59]}, "atoms_Å": "C 0.000 0.000 0.000; H -0.810 0.653 -0.293; H 0.034 -0.298 1.041; Si 1.182 -0.562 -1.060; C 2.614 -1.671 -0.716; H 2.616 -1.950 0.338; H 2.555 -2.577 -1.322; H 3.556 -1.171 -0.951; F 1.189 -0.160 -2.602"}}, {"species": "CH4", "spin_in_ωB97M-V": "singlet", "in_PBE0-D3(BJ)": {"bond_lengths_Å": {"C–H": [1.09]}, "atoms_Å": "C 0.000 0.000 0.000; H 0.445 -0.873 -0.475; H -1.022 0.125 -0.354; H -0.004 -0.137 1.080; H 0.582 0.885 -0.251"}}, {"species": "C2H6", "spin_in_ωB97M-V": "singlet", "in_PBE0-D3(BJ)": {"bond_lengths_Å": {"C–H": [1.09], "C–C": [1.52]}, "atoms_Å": "C 0.000 0.000 0.000; H -0.835 0.075 -0.699; H 0.750 -0.650 -0.455; H 0.440 0.995 0.092; C -0.451 -0.534 1.348; H -0.893 -1.528 1.256; H -1.201 0.117 1.803; H 0.384 -0.609 2.047"}}, {"species": "SiFCH3", "spin_in_ωB97M-V": "singlet", "in_PBE0-D3(BJ)": {"bond_lengths_Å": {"C–H": [1.09, 1.1], "Si–C": [1.89], "Si–F": [1.62]}, "atoms_Å": "C 0.000 0.000 0.000; H -0.266 -0.104 1.053; H -0.791 -0.447 -0.613; H 0.033 1.066 -0.255; Si 1.655 -0.802 -0.413; F 1.700 -0.453 -1.996"}}], "relaxed_again_in_plane_waves": {"method": "From the same search, relaxed in rev-vdW-DF2 with the spin held, and with vibrations by finite differences. Its entropy is harmonic, at 1 bar, with softer modes raised to 50 cm⁻¹.", "species": [{"species": "SiF(CH3)3", "in_rev-vdW-DF2": {"spin": "singlet", "entropy_at_298_K_J_per_mol_K": 355, "wavenumbers_cm⁻¹_(imaginary_as_negative)": "126 150 150 186 186 222 269 269 594 661 675 676 747 747 757 846 846 885 1245 1245 1252 1399 1405 1405 1413 1413 1424 2944 2944 2945 3016 3016 3019 3023 3024 3024"}}]}, "notes_on_the_results": {"doubts": ["The total lacks SiF(CH3)3 → C2H6 + SiFCH3, which has no rate but may be faster."]}, "run_times": ["search over shapes, conformers and spins, with the learned potential OrbMol-v2, 10 runs (2 to 14 atoms): 10 to 27 s each on 4 vCPUs (AMD EPYC, Intel Xeon).", "rev-vdW-DF2 relaxations and vibrations in plane waves, in the DFT code (14 atoms): 577 s on 8 vCPUs (AMD EPYC).", "single points in four functionals in plane waves, in the DFT code, 14 runs (1 to 14 atoms): 51 to 182 s each on 8 vCPUs (AMD EPYC).", "PBE0-D3(BJ) relaxations and vibrations, in the DFT code, 11 runs (1 to 14 atoms): 3 to 114 s each on 4 vCPUs (AMD EPYC).", "single points in four functionals, with PBE0's charges and bond orders, in the DFT code, 13 runs (1 to 14 atoms): 4 to 71 s each on 4 vCPUs (AMD EPYC).", "survey of the ways to fall apart, with the learned potential OrbMol-v2 (14 atoms): 38 s on 4 vCPUs (AMD EPYC).", "CCSD(T) in a triple-zeta basis, and MP2 in a quadruple-zeta one, in the DFT code, 4 runs (13 to 14 atoms): 28 to 111 s each on 16 vCPUs (AMD EPYC).", "CCSD(T) in a triple-zeta basis, and MP2 in a quadruple-zeta one, in the DFT code, 6 runs (1 to 8 atoms): 2 to 18 s each on 4 vCPUs (AMD EPYC).", "CCSD(T) in a triple-zeta basis, and MP2 in a quadruple-zeta one, in the DFT code, 3 runs (9 to 12 atoms): 25 to 84 s each on 8 vCPUs (AMD EPYC).", "search for a saddle point, with the learned potential OrbMol-v2, 3 runs (14 atoms): 147 to 321 s each on 4 vCPUs (AMD EPYC).", "PBE0-D3(BJ) saddle search and vibrations, in the DFT code, 2 runs (14 atoms): 88 to 92 s each on 4 vCPUs (AMD EPYC)."]}